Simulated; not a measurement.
{"formula": "Rb2Pt3S4", "space_group": "Fmmm", "property": "point defect", "of": {"defect": "Ba on Rb's site"}, "method": {"name": "DD-RSH-CAM supercell at one k-point, with the atoms held where r²SCAN+rVV10 left them after a search in PBEsol, and corrected for its size", "program": "VASP 6.6.1, with our DFT code for the band gap and the permittivities, and pydefect 0.10.1 for the correction", "known_error": "Seventeen donors' levels were 0.19 eV from measured ones on average, but the six deeper than 0.1 eV were 0.4 off and the worst 1.7."}, "notes": ["Charges from +1 to −1 were calculated, in a supercell of 54 atoms whose images lie 10.9 Å apart. There, at one mean-value k-point, away from Γ, VASP relaxed ten defect structures with PBEsol, and then, with r²SCAN+rVV10, the best at each charge that the defect held. A relaxation stops, often at its first step in the second functional, once it is predicted to gain under 4 meV more in the first or 8 meV in the second, and that gain is counted. One that runs out of steps may have up to 50 meV left. The size correction (after Kumagai and Oba) uses a static permittivity of 6.9 to 10.1 by axis.", "Only the nearest neighbours are listed, so longer bonds may be left out.", "The remaining notes are on the crystal's structure and ground state.", "The gap in r²SCAN+rVV10 is typically 20 to 30% too narrow, by our tests."], "caution": "Some of these results are doubtful; see the notes after them.", "values": {"host_band_gap_eV": 3.03, "stable_charges": [1, 0], "further_charges_may_be_stable": true, "transition_levels": [{"charges": "+1/0", "above_valence_band_eV": 2.6, "below_conduction_band_eV": 0.43}]}, "structure": {"cell": {"a": 6.344, "b": 10.894, "c": 12.715}, "sites": [["Rb", "8i", 0, 0, 0.3479], ["Pt", "4a", 0, 0, 0], ["Pt", "8e", 0.25, 0.25, 0], ["S", "16m", 0, 0.1671, 0.1172]], "relaxed_in": "r²SCAN+rVV10", "starting_structure": "a measured one from the Crystallography Open Database"}, "ground_state": {"method": "r²SCAN+rVV10", "program": "our DFT code", "energy_above_hull_meV_per_atom": 16, "magnetic_order": "none"}, "notes_on_the_results": {"notes": ["VASP then ran DD-RSH-CAM on two of the defect's structures and on the perfect cell, with the atoms held. Those are the states that were stable in r²SCAN or might become so, and the hybrid hasn't tested any other charge. The valence-band top is the perfect cell's highest level, moved by r²SCAN's step from its k-point to the true top, and the gap of 3.0 eV is DD-RSH-CAM's by our DFT code. These values leave out spin–orbit coupling, which narrows the ground state's gap by 0.02 eV. DD-RSH-CAM's share of exact exchange falls from 100% at short range to 17% at long range, which is the inverse of the crystal's electronic permittivity, and is half way between at 0.4 Å. Where a band edge is made of d levels whose shell isn't full, DD-RSH-CAM's gap can be far too wide: by 1 to 3 eV in the monoxides from MnO to NiO (Liu et al., 2020, J. Phys.: Condens. Matter 32, 015502). In our tests it is 0.7 eV too wide in TiO₂, whose shell is empty, and in LiCoO₂, whose cobalt has no moment, it is 6.5 eV where HSE06 gives 4.2.", "As the Fermi level rises through the gap, the defect's charge goes from +1 to 0. (+1/0) lies 2.60 eV above the valence-band top and 0.43 eV below the conduction-band bottom. No negative state was found to be stable in the gap (but no starting structure put a second electron into the first one's distortion).", "Counting from the valence-band top, the study from r²SCAN+rVV10's energies, in HSE06's gap of 2.4 eV, has (+1/0) at 1.92 eV. That puts (+1/0) 0.45 eV below HSE06's conduction-band bottom. That study's energy at a charge of 0 isn't plain r²SCAN's, whose self-interaction tends to spread a carrier. The trapped electron's energy is taken from its orbital, as calculated in the same structure without that carrier. Not all of that study's levels are settled.", "At a charge of +1, it has 8 S at 3.47 to 3.65 Å, 6 Pt at 3.58 Å and 3 Rb at 3.91 to 4.20 Å, where Rb had 8 S at 3.45 to 3.68 Å, 6 Pt at 3.70 Å and 3 Rb at 3.87 to 4.03 Å. At a charge of 0, with one unpaired electron and 58% of the atoms' spin on one Pt, it has 8 S at 3.37 to 3.79 Å, 6 Pt at 3.38 to 3.71 Å and 3 Rb at 3.95 to 4.22 Å, where Rb had 8 S at 3.45 to 3.68 Å, 6 Pt at 3.70 Å and 3 Rb at 3.87 to 4.03 Å.", "With self-interaction taken out, the study in r²SCAN traps an electron 0.45 eV from the conduction-band bottom, at a charge of 0. Methods can differ by half an eV or more on such a carrier, even on one structure.", "At a charge of −1 the extra electrons spread widely from each of the search's usual starting structures that settled in PBEsol, whose conduction band lies too low. So four distorted starting structures were relaxed again at a k-point where that band lies 0.19 eV higher. None gave a settled structure with those electrons localised in the gap. A DX centre isn't ruled out.", "Another form of this crystal is 1 meV per atom lower, so this one may be unstable to a distortion that this supercell can't hold."]}, "run_times": {"this_property": ["Our DFT code, r²SCAN DFPT permittivity and Born charges with their ground state (9 atoms, 105 k-points, further k-points of its own for the field's response): 19 s on 16 vCPUs (AMD EPYC).", "Our DFT code, RPA@r²SCAN dielectric matrix at one q-point with its ground state (9 atoms, 3 k-points, 916 empty bands, 150 eV screening cutoff): 20 s on 16 vCPUs (Intel Xeon).", "Our DFT code, DD-RSH-CAM single point (9 atoms, 45 k-points): 37 s on 16 vCPUs (Intel Xeon).", "Our DFT code, DD-RSH-CAM's screened stand-in single point with band energies (9 atoms, 45 k-points, bands at 6 k-points): 48 s on 16 vCPUs (AMD EPYC).", "Our DFT code, r²SCAN single point, 2 runs (9 atoms): 6 s (45 k-points) and 10 s (180 k-points) on 4 vCPUs (AMD EPYC).", "Our DFT code, r²SCAN single point with band energies, 3 runs (9 atoms, 45 k-points): from 6 s (bands at 15 k-points) to 13 s (bands at 60 k-points) on 4 vCPUs (AMD EPYC), summing to 27 s.", "Our DFT code, HSE06 single point with band energies (9 atoms, 45 k-points, bands at 6 k-points): 73 s on 16 vCPUs (Intel Xeon).", "Our DFT code, r²SCAN single point with band energies (9 atoms, 5×5×5 k-mesh, bands at 4 k-points): 12 s on 4 vCPUs (Intel Xeon).", "Our DFT code, r²SCAN DFPT Γ-point phonons, permittivity and Born charges with their ground state (9 atoms, 105 k-points, further k-points of its own for the field's response): 27 s on 16 vCPUs (AMD EPYC).", "pydefect, finite-size charge corrections, 17 runs: 2 to 4 s each on 4 vCPUs (AMD EPYC), summing to 47 s.", "Its runs, timed or not, include those on the perfect crystal, and the semilocal search for the defect's structures."]}}